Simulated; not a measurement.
{"material": "amorphous Sb₃₉Ge₈Te₅₃", "nominal_atomic_percent": {"Ge": 8.0, "Sb": 39.0, "Te": 53.0}, "how_its_cells_were_made": "A learned potential (a NEP) cooled 6 melts of about 99 atoms (starting temperature 1200 K) at 0.7 to 6.3 K/ps, under 0.3 GPa, and another, PET-MAD, annealed them. VASP, in r²SCAN+rVV10 without spin, then relaxed each glass's atoms and volume at 0 K. The melts were cooled under a load, which was chosen to bring six trial glasses near their measured densities. So fast a quench leaves more disorder than a real glass has, and the composition may really crystallise or unmix.", "cell": "Number 4 of 4. One cell's values scatter about the glass's.", "atoms_in_the_cell": {"Ge": 8, "Sb": 40, "Te": 54}, "structure": {"method": "A learned potential's quench, last relaxed in r²SCAN+rVV10 by our DFT code.", "cubic_cell_side_angstrom": 15.239, "positions_angstrom": {"Ge": [[12.3, 7.74, 4.27], [14.46, 0.34, 1.94], [14.25, 3.78, 15.22], [15.0, 9.75, 5.88], [7.14, 13.26, 5.29], [3.87, 8.11, 4.18], [5.57, 9.29, 14.91], [8.78, 9.58, 13.17]], "Sb": [[1.21, 5.43, 12.81], [7.37, 10.32, 3.26], [2.79, 4.36, 2.0], [13.39, 11.88, 9.71], [6.38, 2.07, 2.25], [1.48, 6.12, 9.98], [5.18, 4.26, 3.67], [7.17, 14.11, 10.08], [10.37, 2.48, 13.59], [12.66, 2.2, 8.91], [5.55, 8.12, 8.37], [8.25, 7.15, 8.96], [0.97, 9.0, 9.12], [11.36, 5.18, 1.56], [9.53, 11.07, 7.79], [5.98, 6.52, 6.0], [3.27, 5.45, 6.54], [3.54, 12.11, 11.15], [14.0, 0.05, 13.27], [10.27, 4.76, 6.66], [1.0, 14.68, 9.68], [10.19, 13.48, 14.05], [11.8, 6.71, 12.56], [3.75, 13.46, 7.3], [2.87, 3.03, 12.39], [6.7, 2.09, 12.32], [3.76, 11.81, 4.84], [1.47, 3.5, 8.54], [12.13, 8.13, 8.4], [0.96, 12.77, 4.51], [12.94, 10.43, 0.09], [11.66, 1.75, 4.24], [3.09, 0.67, 3.29], [7.75, 4.17, 0.84], [5.89, 13.67, 14.26], [9.84, 13.46, 5.16], [7.35, 6.04, 11.99], [4.33, 6.37, 10.39], [8.16, 7.49, 3.49], [1.13, 8.35, 0.85]], "Te": [[14.15, 9.51, 3.31], [7.52, 4.31, 7.26], [11.36, 5.34, 9.26], [11.61, 11.24, 12.89], [14.36, 3.26, 6.96], [5.87, 11.66, 9.52], [4.01, 11.46, 13.92], [4.09, 2.87, 5.9], [0.99, 2.67, 3.36], [13.17, 13.74, 0.23], [2.59, 9.38, 6.23], [10.08, 11.1, 3.62], [5.63, 4.39, 13.74], [6.12, 14.99, 6.99], [13.74, 14.77, 8.38], [13.27, 14.68, 4.27], [3.18, 9.8, 2.19], [5.65, 13.64, 3.18], [9.51, 9.47, 10.12], [4.09, 1.67, 0.65], [0.71, 1.7, 14.64], [13.36, 5.38, 3.46], [0.43, 10.78, 14.78], [10.55, 1.68, 7.1], [9.01, 3.47, 11.21], [10.5, 8.04, 1.96], [0.46, 2.25, 10.94], [6.32, 6.64, 1.42], [6.28, 8.73, 12.34], [7.94, 0.91, 14.64], [3.0, 7.07, 14.23], [14.25, 7.25, 6.67], [0.34, 13.26, 12.05], [7.83, 10.77, 0.26], [13.91, 9.11, 10.78], [7.85, 12.54, 12.48], [12.35, 11.01, 7.14], [13.3, 7.54, 14.81], [9.76, 7.78, 6.47], [12.29, 2.2, 1.07], [1.65, 13.85, 1.95], [9.85, 13.45, 9.27], [9.36, 4.18, 3.31], [12.85, 4.03, 12.73], [0.68, 11.96, 8.34], [1.74, 15.06, 5.97], [4.52, 3.45, 9.99], [2.83, 9.24, 11.17], [4.47, 14.91, 12.17], [6.59, 10.77, 6.08], [9.3, 6.81, 14.0], [10.87, 0.15, 12.0], [9.33, 0.36, 3.45], [1.88, 6.29, 4.09]]}}, "density": {"method": "The volume that VASP's r²SCAN+rVV10 gave after the learned potential's quench.", "known_error": "It was about 4% under the measured density in 32 chalcogenide glasses and films.", "g_per_cm3": 5.79}, "thermal_conductivity": {"method": "Calculated by the harmonic theory of Allen and Feldman, in r²SCAN+rVV10 without spin, by our plane-wave PAW DFT code. That relaxed the cell's atoms again at its volume, to 0.003 eV/Å, and found its force constants by perturbation theory, at 300 eV and Γ. They were interpolated to 4×4×4 wavevectors, with the long-ranged forces of the Born charges. A mode's diffusivity sums its couplings to the others by the heat flux, and we gave that sum's delta function a Gaussian's standard deviation of 0.26 meV, which is four spacings of the lower half of the modes. The modes have Bose–Einstein statistics, and the structure is frozen at every temperature. Anharmonicity, the long free paths of sound waves, any electrons' heat and a film's interfaces are left out.", "known_error": "It usually reads low, and it failed its check on changes. For about 35 chalcogenide glasses and films at room temperature, it gave a median of about 0.75 of the measured value, and 0.6 to 1.15 for eight in ten. Most bulk selenides read about 0.7, as did Ge₂Sb₂Te₅, the best-measured film, while one laboratory's films and two Te-rich glasses mostly read high. It followed the changes among bulk Ge–Ga–Se glasses, but among like tellurides it did worse than assuming none. Other temperatures are unchecked, and many such glasses soften or crystallise below 600 K.", "cautions": ["Some of these results are doubtful; see the notes after them."], "at_300_k_w_per_m_k": 0.162, "along_x_y_and_z_at_300_k_w_per_m_k": [0.163, 0.176, 0.145], "by_temperature_w_per_m_k": {"100 K": 0.15, "150 K": 0.157, "200 K": 0.16, "250 K": 0.161, "300 K": 0.162, "400 K": 0.162, "500 K": 0.163, "600 K": 0.163}, "notes_on_the_results": {"cautions": ["In this cell, some interpolated modes away from Γ are imaginary, and are left out."]}}, "dielectric_response": {"method": "Perturbation theory in r²SCAN+rVV10 by our DFT code, on one shifted k-point, with the ions' part from the harmonic modes at Γ. One soft mode can dominate that part in a cell.", "known_error": "These weren't checked against measurements, and defect levels in a quenched cell's gap can inflate them. In 99 chalcogenide cells the electronic constant was a median 6% above that of a method in VASP, and the static one 9%. In this cell, the program warned that the k-points may be too few for this response.", "electronic_dielectric_constant": 24.0, "static_dielectric_constant": 57.5, "mean_born_charges_e": {"Ge": 2.33, "Sb": 2.83, "Te": -2.44}}, "notes_on_the_results": {"remarks": ["3 of the 6 melts showed Bragg peaks at first, and ended amorphous only when cooled again, faster.", "2 of the 6 melts ended with crystallites or stacked layers, and are left out."]}, "run_times": ["r²SCAN+rVV10 relaxation, perturbation theory with a field and Allen–Feldman sums in our DFT code (102 atoms): 3,068 s on 16 vCPUs (AMD EPYC)."]}